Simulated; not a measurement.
{"material": "amorphous SiO₂/largely crystalline HfO₂ with an oxide layer of 75% Zr and 25% La", "family": "dipole layers between amorphous silica and largely crystalline hafnia", "design": {"dopant": "La", "codopant": "Zr", "share": 75}, "added_cations_1e14_per_cm2": {"La": 1.81, "Zr": 5.44}, "method": "Learned potentials made this structure. NEP89 quenched the two films, and PET-MAD relaxed them, and then, with every mass set to 25 u, melted the middle of the stack at 5000 K, held it at 3200 K for 4.5 ps, cooled it to 1400 K in 9 ps and then to 100 K, and relaxed it. r²SCAN at 500 eV (PAW, Γ point, dipole correction) then relaxed it for up to 12 steps, towards 0.12 eV/Å. Atoms tagged 0 stayed where the potentials put them, and those tagged 2 moved as one body. The undoped stacks' and crystalline oxides' values were calculated beforehand in the DFT code, with the same PAW files. A threshold shift is the vacuum step of a blank, which is the same stack with a layer of HfO₂, less this stack's.", "check_against_measurements": "This method missed its check: for six elements, differences between mean shifts were 0.32 V off, where 0.25 was allowed and predicting no change gives 0.44. That supports a large change's direction, and not its size. The other quantities are unchecked. No measured shift was compared for Zr.", "limits": "There is no silicon channel, gate metal or fixed charge, and the layer was put at the interface by hand. The potentials have no explicit long-range electrostatics. PET-MAD's energies favour large dipoles more than r²SCAN's do, so it probably exaggerates differences between layers. The slab's free faces can set its gap. The melt's height is fixed by an assumed volume for each oxide, which the added thickness mostly repeats.", "note": "This is one small glass. Its step scatters from glass to glass by 0.6 to 1.2 V, depending on the layer, so only the mean of many is a prediction. A state's shares are as the DFT code divides it among the atoms, and another division would give other shares.", "zero_of_the_shifts": "The blank only adds HfO₂ to HfO₂, which should shift nothing, yet its vacuum step lies 0.26 ± 0.05 V from that of the stack with no layer, for an unknown cause. So the zero of these shifts is unsure by about that much, and those from the blank were mostly more negative than the measured ones. This layer's mean shift is negative from the blank and positive from the stack with no layer, so the calculation doesn't show which way it moves a threshold.", "threshold_shift_of_all_cells_V": {"mean": -0.254, "standard_error": 0.067, "cells": 128, "mean_from_the_stack_with_no_layer": 0.01}, "r2SCAN": {"vacuum_step_hafnia_less_silica_eV": -0.851, "slab_gap_eV": 3.777, "highest_filled_state_shares": {"Si": 0.0, "O": 0.96, "Hf": 0.04, "Zr": 0.0, "La": 0.0}, "lowest_empty_state_shares": {"Si": 0.0, "O": 0.44, "Hf": 0.5, "Zr": 0.06, "La": 0.0}, "threshold_shift_V": -1.17, "largest_force_left_eV_per_angstrom": 0.101, "dopants": {"La": {"effective_coordination_number": 5.74, "oxygen_bond_angstrom": 2.42, "share_of_its_oxygens_on_Si": 0.55, "share_of_its_oxygens_on_Hf": 0.36}, "Zr": {"effective_coordination_number": 5.02, "oxygen_bond_angstrom": 2.068, "share_of_its_oxygens_on_Si": 0.39, "share_of_its_oxygens_on_Hf": 0.61}}, "Si_O_Si_bridges": 40, "oxygens_on_one_Si": 16, "O_O_bonds": 0}, "structure_from_the_learned_potentials": {"cell_angstrom": [10.5, 10.5, 29.0], "elements": "Si O O Si O O Si O O O O O O O O O O O Si Si O Si O O O O Si Si O O Si O O Si Si O Si O Si Si O O O O Si Si O O O O O O O Si Si O O O Si Si Si O O Si O O O Si O O O Si O Hf Hf O Hf O O O Hf O O Hf O O O O O O Hf Hf Hf O O O O Hf O Hf Hf O O Hf Hf O O Hf O Hf Hf O Hf O Hf O Hf O O O O O Hf O O Hf O O O Hf O O O O O O O O O O O Hf O Hf Zr O O O La O O O La Zr Zr O O O Zr O Zr O O Zr O O O", "tags": "11011001011100100110111101100100010001010000011110010010001101101000101011122212211221222112121122221112122112222112111122112212112121122122111211111111111111111111111", "positions_angstrom": [[2.802, 9.807, 10.93], [2.936, 6.403, 9.839], [6.627, 9.704, 5.281], [0.884, 0.982, 15.825], [9.111, 5.908, 11.795], [6.718, 4.893, 7.475], [4.509, 2.993, 8.188], [5.896, 2.912, 9.004], [7.6, 8.615, 7.572], [0.849, 1.841, 12.557], [6.64, 6.538, 11.836], [6.8, 9.763, 10.014], [5.556, 5.339, 5.137], [1.045, 4.351, 5.798], [3.954, 9.765, 9.754], [8.348, 3.036, 8.138], [1.243, 9.675, 5.412], [7.516, 4.738, 10.028], [1.377, 6.245, 10.459], [0.204, 8.68, 6.188], [2.982, 8.719, 12.076], [7.996, 7.243, 15.137], [5.703, 0.387, 13.16], [9.264, 9.483, 9.67], [4.457, 6.346, 7.257], [1.738, 2.368, 16.086], [6.063, 6.087, 13.261], [7.862, 9.688, 6.357], [9.864, 2.401, 6.101], [0.608, 4.99, 9.804], [4.021, 10.445, 8.297], [7.293, 3.114, 5.689], [2.915, 6.08, 5.164], [0.727, 3.4, 9.711], [3.371, 5.82, 8.32], [4.822, 3.277, 6.608], [7.117, 3.914, 8.718], [1.365, 9.95, 10.142], [1.555, 5.878, 6.054], [7.846, 6.106, 10.833], [3.652, 4.265, 8.737], [3.831, 10.454, 5.177], [1.917, 5.953, 7.635], [3.85, 1.557, 8.387], [6.113, 4.17, 6.136], [2.288, 2.128, 11.887], [7.89, 7.278, 9.734], [9.981, 2.728, 10.523], [7.208, 8.675, 14.874], [1.891, 1.73, 6.03], [5.171, 9.845, 7.316], [2.059, 2.87, 10.479], [8.015, 0.734, 6.846], [0.844, 2.901, 6.534], [9.826, 2.236, 12.087], [9.223, 9.119, 5.679], [2.683, 10.059, 7.462], [0.941, 3.118, 8.148], [0.278, 8.985, 9.406], [7.835, 8.803, 9.21], [2.395, 0.167, 5.975], [1.3, 5.928, 12.079], [5.382, 4.621, 13.102], [8.362, 2.306, 6.667], [0.527, 7.54, 10.058], [4.749, 7.971, 5.258], [0.517, 7.113, 5.796], [4.431, 6.442, 5.643], [9.441, 6.998, 14.47], [0.293, 8.938, 7.795], [3.266, 3.035, 12.806], [5.069, 9.499, 5.716], [9.626, 4.232, 15.485], [5.93, 2.052, 19.679], [1.837, 8.911, 17.097], [3.756, 9.138, 22.043], [4.874, 7.389, 22.332], [6.238, 0.386, 23.804], [1.308, 5.154, 14.717], [3.755, 5.643, 22.044], [4.871, 0.388, 22.329], [10.204, 5.339, 18.003], [4.374, 2.454, 15.325], [7.537, 9.132, 23.433], [3.756, 2.14, 22.042], [2.753, 7.689, 18.631], [9.006, 5.635, 22.044], [6.283, 2.132, 21.846], [8.681, 0.382, 23.855], [2.197, 5.309, 17.666], [1.12, 5.613, 19.621], [2.288, 9.136, 23.437], [8.792, 3.966, 18.617], [3.432, 3.89, 23.856], [2.178, 10.48, 15.491], [2.6, 1.928, 18.504], [8.681, 3.881, 23.854], [4.871, 3.891, 22.33], [8.686, 7.384, 23.861], [7.534, 2.132, 23.43], [3.626, 1.311, 16.882], [7.974, 0.835, 16.651], [10.231, 2.634, 17.914], [2.286, 2.139, 23.432], [9.164, 7.42, 18.414], [0.99, 3.889, 23.806], [9.008, 9.132, 22.043], [4.313, 8.997, 19.304], [4.885, 7.13, 13.637], [10.125, 7.384, 22.335], [10.121, 3.884, 22.331], [1.037, 9.127, 21.853], [7.536, 5.633, 23.433], [4.22, 5.138, 15.647], [9.252, 0.643, 18.375], [3.438, 7.391, 23.863], [1.195, 2.392, 19.733], [10.357, 0.725, 20.024], [7.113, 5.997, 14.507], [5.021, 0.32, 20.079], [6.284, 9.13, 21.849], [6.244, 7.384, 23.806], [5.621, 3.764, 16.3], [5.21, 2.364, 17.78], [6.24, 3.887, 23.804], [2.286, 5.639, 23.436], [5.135, 10.419, 16.139], [1.033, 2.132, 21.848], [7.871, 2.098, 19.254], [8.538, 2.55, 15.404], [6.284, 5.634, 21.848], [8.336, 9.339, 18.436], [1.034, 5.633, 21.85], [5.307, 3.87, 20.2], [10.187, 3.97, 20.187], [3.432, 0.39, 23.854], [9.005, 2.131, 22.04], [7.597, 3.647, 16.999], [0.994, 7.383, 23.811], [0.99, 0.388, 23.805], [7.894, 5.751, 19.219], [5.998, 5.694, 19.741], [4.907, 7.262, 20.225], [10.122, 0.383, 22.331], [6.828, 9.54, 16.667], [10.093, 1.308, 14.966], [8.792, 0.998, 12.157], [5.371, 5.302, 17.88], [3.16, 5.491, 13.435], [7.942, 7.246, 16.754], [6.243, 2.298, 11.559], [9.328, 3.401, 13.119], [4.142, 9.305, 14.047], [6.964, 0.523, 11.585], [0.887, 4.252, 16.446], [0.396, 0.126, 17.169], [10.265, 7.145, 20.106], [3.217, 10.077, 18.005], [5.25, 2.511, 13.271], [2.215, 4.077, 20.056], [10.061, 5.366, 13.467], [6.756, 2.941, 14.658], [3.087, 0.733, 11.72], [3.785, 6.404, 17.142], [3.013, 7.822, 15.869], [5.517, 8.402, 17.901], [0.198, 7.91, 17.36]]}, "structure_after_r2SCAN": {"cell_angstrom": [10.5, 10.5, 29.0], "elements": "Si O O Si O O Si O O O O O O O O O O O Si Si O Si O O O O Si Si O O Si O O Si Si O Si O Si Si O O O O Si Si O O O O O O O Si Si O O O Si Si Si O O Si O O O Si O O O Si O Hf Hf O Hf O O O Hf O O Hf O O O O O O Hf Hf Hf O O O O Hf O Hf Hf O O Hf Hf O O Hf O Hf Hf O Hf O Hf O Hf O O O O O Hf O O Hf O O O Hf O O O O O O O O O O O Hf O Hf Zr O O O La O O O La Zr Zr O O O Zr O Zr O O Zr O O O", "tags": "11011001011100100110111101100100010001010000011110010010001101101000101011122212211221222112121122221112122112222112111122112212112121122122111211111111111111111111111", "positions_angstrom": [[2.841, 9.788, 10.899], [2.988, 6.445, 9.817], [6.627, 9.704, 5.281], [1.199, 1.038, 15.64], [9.295, 5.762, 11.698], [6.718, 4.893, 7.475], [4.509, 2.993, 8.188], [5.887, 2.925, 9.013], [7.6, 8.615, 7.572], [1.088, 1.95, 12.552], [6.943, 6.73, 11.753], [6.843, 9.608, 10.061], [5.556, 5.339, 5.137], [1.045, 4.351, 5.798], [3.977, 9.718, 9.721], [8.348, 3.036, 8.138], [1.243, 9.675, 5.412], [7.52, 4.749, 10.015], [1.43, 6.278, 10.423], [0.204, 8.68, 6.188], [3.011, 8.681, 12.023], [8.251, 7.339, 14.937], [5.917, 0.451, 13.034], [9.291, 9.542, 9.665], [4.457, 6.346, 7.257], [2.08, 2.403, 15.892], [6.305, 6.18, 13.116], [7.862, 9.688, 6.357], [9.864, 2.401, 6.101], [0.704, 4.987, 9.799], [4.021, 10.445, 8.297], [7.293, 3.114, 5.689], [2.915, 6.08, 5.164], [0.822, 3.396, 9.711], [3.371, 5.82, 8.32], [4.822, 3.277, 6.608], [7.117, 3.914, 8.718], [1.395, 9.98, 10.136], [1.555, 5.878, 6.054], [8.053, 6.088, 10.753], [3.652, 4.265, 8.737], [3.831, 10.454, 5.177], [1.917, 5.953, 7.635], [3.85, 1.557, 8.387], [6.113, 4.17, 6.136], [2.504, 2.152, 11.811], [8.185, 7.211, 9.604], [10.105, 2.7, 10.536], [7.487, 8.768, 14.632], [1.891, 1.73, 6.03], [5.171, 9.845, 7.316], [2.188, 2.849, 10.399], [8.015, 0.734, 6.846], [0.844, 2.901, 6.534], [10.031, 2.193, 12.096], [9.223, 9.119, 5.679], [2.683, 10.059, 7.462], [0.941, 3.118, 8.148], [0.306, 9.018, 9.403], [7.907, 8.749, 9.195], [2.395, 0.167, 5.975], [1.427, 5.971, 12.028], [5.668, 4.708, 12.858], [8.362, 2.306, 6.667], [0.568, 7.566, 10.04], [4.749, 7.971, 5.258], [0.517, 7.113, 5.796], [4.431, 6.442, 5.643], [9.687, 7.063, 14.266], [0.293, 8.938, 7.795], [3.572, 3.069, 12.602], [5.069, 9.499, 5.716], [9.924, 4.328, 15.334], [6.285, 2.149, 19.436], [2.134, 8.984, 16.899], [4.132, 9.244, 21.787], [5.249, 7.496, 22.076], [6.614, 0.493, 23.548], [1.606, 5.154, 14.532], [4.13, 5.75, 21.787], [5.247, 0.495, 22.073], [10.559, 5.437, 17.776], [4.68, 2.552, 15.115], [7.912, 9.238, 23.176], [4.132, 2.247, 21.785], [3.038, 7.739, 18.433], [9.382, 5.742, 21.788], [6.658, 2.239, 21.59], [9.057, 0.489, 23.598], [2.544, 5.38, 17.402], [1.497, 5.767, 19.354], [2.664, 9.243, 23.18], [9.142, 4.076, 18.39], [3.808, 3.997, 23.6], [2.453, 10.514, 15.264], [2.96, 2.005, 18.321], [9.056, 3.987, 23.597], [5.246, 3.998, 22.073], [9.061, 7.491, 23.604], [7.909, 2.238, 23.174], [3.963, 1.402, 16.677], [8.265, 0.913, 16.452], [10.572, 2.737, 17.668], [2.661, 2.245, 23.175], [9.473, 7.529, 18.204], [1.365, 3.995, 23.549], [9.383, 9.238, 21.787], [4.621, 9.097, 19.091], [5.099, 7.195, 13.461], [10.501, 7.49, 22.079], [10.497, 3.99, 22.074], [1.412, 9.234, 21.596], [7.912, 5.74, 23.176], [4.539, 5.238, 15.411], [9.567, 0.73, 18.163], [3.813, 7.497, 23.606], [1.524, 2.498, 19.495], [10.689, 0.823, 19.792], [7.331, 6.078, 14.385], [5.386, 0.411, 19.822], [6.66, 9.237, 21.592], [6.62, 7.491, 23.55], [5.937, 3.864, 16.092], [5.539, 2.451, 17.56], [6.615, 3.994, 23.548], [2.661, 5.746, 23.179], [5.433, 10.499, 15.936], [1.408, 2.239, 21.592], [8.219, 2.208, 19.02], [8.834, 2.635, 15.2], [6.659, 5.74, 21.591], [8.647, 9.437, 18.242], [1.409, 5.739, 21.594], [5.681, 3.972, 19.946], [10.519, 4.069, 19.949], [3.807, 0.496, 23.598], [9.381, 2.238, 21.784], [7.906, 3.752, 16.792], [1.37, 7.49, 23.555], [1.366, 0.495, 23.549], [8.23, 5.852, 18.978], [6.338, 5.798, 19.494], [5.246, 7.358, 19.977], [10.497, 0.489, 22.074], [7.135, 9.627, 16.449], [10.387, 1.375, 14.828], [9.093, 0.884, 12.204], [5.698, 5.405, 17.643], [3.407, 5.549, 13.208], [8.226, 7.39, 16.551], [6.679, 2.257, 11.434], [9.477, 3.35, 13.101], [4.328, 9.373, 13.866], [7.265, 0.44, 11.548], [1.218, 4.288, 16.278], [0.725, 0.202, 16.996], [10.612, 7.265, 19.862], [3.523, 10.149, 17.794], [5.577, 2.585, 13.078], [2.535, 4.195, 19.774], [10.287, 5.369, 13.394], [7.04, 3.026, 14.463], [3.204, 0.7, 11.676], [4.119, 6.498, 16.9], [3.31, 7.916, 15.659], [5.814, 8.498, 17.679], [0.489, 7.986, 17.12]]}, "run_times": ["melt and quench of 2 cells with the learned potential PET-MAD, 64 runs (167 atoms): 2,457 to 5,868 s each on 4 vCPUs (AMD EPYC, Intel Xeon).", "r²SCAN relaxation, 128 runs (167 atoms): 83 to 925 s each on 16 vCPUs (AMD EPYC, Intel Xeon).", "HSE06 single point, 4 runs (167 atoms): 431 to 597 s each on 16 vCPUs (AMD EPYC)."]}